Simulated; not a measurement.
{"step": "Si• + HF → Si–F + H", "site": "a dangling bond on Si, backed by two C and one O", "place": "0.8 Å into the 3C-SiC from interface 1, 3C-SiC(001) under SiO₂", "stack": "SiO₂ on 3C-SiC(001)", "series": ["a molecule that passivates one dangling bond and frees an H atom (at H171, a dangling bond on Si, backed by two C and one O) in a stack of SiO₂ on 3C-SiC(001), by the molecule"], "model": "The clean cell has 270 atoms and is 11.1 × 11.1 Å in the plane. It repeats 14 Å of 3C-SiC and 11 Å of amorphous SiO₂, with no vacuum. In the plane the 3C-SiC has r²SCAN's lattice constant (a = 4.357 Å). The film is one small, fully bonded network of about 2.2 g/cm³, which stands in for the glass. Interface 1 has 24 Si–O bonds to the film. Interface 2 has 25 Si–O bonds to the film. The cell is one of 48 networks that were annealed by switching bonds under a model of springs, with four H atoms on chosen sorts of site. The learned potential PET-MAD relaxed the lowest, and r²SCAN chose among eight for a low energy, a clean gap, a small field in the channel and a usual density. The cell was aged until 47 anneals and pushes with PET-MAD proposed nothing that r²SCAN put 0.01 eV lower. r²SCAN then relaxed its atoms and its period. A real interface has many local structures, and this is only one.", "method": "Plane-wave PAW DFT in our DFT code, with waves that fade out about a cutoff of 510 eV and end at 561, the one k-point (¼, ¼, ¼) and 0.01 eV of Gaussian smearing. A model of springs sketched routes for this step, with its possible partners and the sides from which they meet. PET-MAD and another learned potential followed those, and proposed 3 routes. The meta-GGA r²SCAN took a single point at each one's top, and relaxed the ends of each, with all atoms free in a fixed lattice. It ran a climbing-image nudged elastic band of five inner images on 2 of them, and the one with about the lowest top is given, with a preference for the named bonds and for low ends. The screened hybrid HSE06 then relaxed that route's ends and band again. The values in the double range-separated hybrid HISS and the long-range corrected hybrid LC-ωPBE are single points on HSE06's structures. The values in r²SCAN+rVV10 and the GGA RPBE are single points on r²SCAN's structures. The periodic images of each stage's fitted dipole are removed by this study's own model of layered dielectrics. Every functional's start, top and end were solved with a search for lower electronic states. This is one step at one site of one model, and another mechanism can be lower. The energies have no vibrations, tunnelling or temperature.", "known_errors": "Against 10 measured activation energies of H₂'s reaction with dangling bonds and of the H's loss, with zero-point terms, HSE06 was 0.35 eV off on average (16% of their size). That missed our marks, but beat predicting no change between like cases. The others' mean misses were: HISS 0.36 eV (17%), r²SCAN 0.39 eV (18%). At the Si and Ge of a channel, its barriers counted from H₂ in the gas were on average 0.33 eV too low (21%), and its energies to free an H atom 0.48 eV too high (18%). Some of the measured barriers count from H₂ dissolved in the oxide, which could move that first error by 0.1 eV (6%) either way. Those are all in Si, SiGe, SiC or SiO₂, and no other material's, passivant's or step's energy was checked. In 162 cases drawn at random, a wider search from another seed found a top over 0.1 eV lower in r²SCAN for 11, by up to 1.05 eV (65% of its barrier). In 124 cases, VASP's r²SCAN barrier on the same structures differed by 0.01 eV on average (0.9%). A site alone was relaxed once from the clean stack's structure, with no search for lower forms. ", "notes": ["In HSE06 and r²SCAN the H that is given off ends bonded to O226, and not as a free atom.", "In HSE06, HISS, LC-ωPBE, r²SCAN, r²SCAN+rVV10 and RPBE the end has an electron in the stack's own bands, or on atoms further from the site. Its energy then may depend on this thin cell, so no barrier or reaction energy uses it."], "conventions": "The reaction energy is the end's less the start's. Each is this route's own local minimum, with the reactants or the products side by side, and their lowest form can lie well under it. Atoms keep their numbers in the clean stack, but for added ones and the site's own H, which follow those, and z runs across the layers. Each near atom is given in one periodic image, so a bond may cross the cell's edge. An IAO charge is an atom's charge in our DFT code's intrinsic atomic orbitals.", "bonds_in_HSE06": {"broken": ["F271–H272"], "formed": ["Si159–F271", "O226–H272"]}, "barrier_eV": {"HSE06": 1.57, "HISS": 1.6, "LC-ωPBE": 1.56, "r²SCAN": 1.51, "r²SCAN+rVV10": 1.49, "RPBE": 1.72}, "eV over the neutral dangling bond alone and HF in the gas": {"start": {"HSE06": -0.15, "HISS": -0.2, "LC-ωPBE": -0.14, "r²SCAN": -0.34, "r²SCAN+rVV10": -0.5, "RPBE": 0.14}, "top": {"HSE06": 1.42, "HISS": 1.41, "LC-ωPBE": 1.41, "r²SCAN": 1.17, "r²SCAN+rVV10": 0.99, "RPBE": 1.86}}, "eV over the neutral passivated site alone and a free H atom": {"start": {"HSE06": -0.66, "HISS": -0.52, "LC-ωPBE": -0.5, "r²SCAN": -0.72, "r²SCAN+rVV10": -0.78, "RPBE": -1.0}, "top": {"HSE06": 0.9, "HISS": 1.08, "LC-ωPBE": 1.05, "r²SCAN": 0.79, "r²SCAN+rVV10": 0.71, "RPBE": 0.72}}, "reaction_energy_between_the_separated_parts_eV": {"HSE06": 0.51, "HISS": 0.32, "LC-ωPBE": 0.36, "r²SCAN": 0.38, "r²SCAN+rVV10": 0.28, "RPBE": 1.14}, "agreement_of_the_functionals": {"spread_of_the_barrier": "0.23 eV, or 15% of HSE06's barrier"}, "paths": {"HSE06": {"distance_along_it_angstrom": [0.0, 1.12, 2.31, 3.43, 4.59, 5.59, 6.69], "uncorrected_energy_eV": [0.0, 0.07, 0.17, 0.65, 1.57, 0.46, 0.14], "lengths_angstrom": {"Si159–F271": [4.79, 4.08, 3.56, 3.02, 2.06, 1.58, 1.56], "O226–H272": [2.74, 2.18, 1.63, 1.45, 1.15, 0.97, 1.01], "F271–H272": [0.93, 0.93, 0.94, 0.96, 1.15, 2.06, 2.54]}}, "r²SCAN": {"distance_along_it_angstrom": [0.0, 1.19, 2.34, 3.45, 4.63, 5.72, 6.8], "uncorrected_energy_eV": [0.0, 0.06, 0.13, 0.57, 1.51, 0.42, 0.16], "lengths_angstrom": {"Si159–F271": [4.85, 4.07, 3.56, 3.06, 2.08, 1.58, 1.56], "O226–H272": [2.73, 2.17, 1.64, 1.45, 1.14, 0.97, 1.01], "F271–H272": [0.94, 0.94, 0.95, 0.97, 1.18, 2.12, 2.53]}}}, "hydrogen's_vibrations_in_r²SCAN": {"moving_atoms_with_all_others_held": ["H272"], "harmonic_modes_per_cm": {"start": [541, 614, 3569], "top": [583, 961, 1887], "end": [749, 1262, 2742]}, "note": "The top's unstable mode needs atoms that are held here, so it isn't among these, and the top's zero-point term keeps a mode too many.", "zero_point_energy_to_add_eV": {"barrier": {"H": -0.08, "D": -0.057}, "reverse_barrier": {"H": -0.082, "D": -0.058}, "reaction_energy": {"H": 0.002, "D": 0.001}}}, "rates": {"about": "Estimates as (kT/h) exp(−barrier/kT), with any zero-point term above, and with no entropy or tunnelling. They are for atoms that already lie as at that end, so the supply of a reactant isn't in them. A barrier under 0.15 eV has none, nor has a path with no top between its ends, or an end that is held or that lies over a dip. The isotope ratio is from the harmonic partition functions of the modes above. An error of 0.1 eV is a factor of 18 at 125 °C, and of 6 at 400 °C.", "forward at 125 °C": {"log10_per_second": {"HSE06": -5.9, "HISS": -6.3, "LC-ωPBE": -5.8, "r²SCAN": -5.2, "r²SCAN+rVV10": -4.9, "RPBE": -7.8}, "spread_in_decades": 2.9, "rate_over_that_with_D_for_every_moving_H": 2.1}, "forward at 400 °C": {"log10_per_second": {"HSE06": 2.0, "HISS": 1.8, "LC-ωPBE": 2.1, "r²SCAN": 2.4, "r²SCAN+rVV10": 2.6, "RPBE": 0.9}, "spread_in_decades": 1.7, "rate_over_that_with_D_for_every_moving_H": 1.5}}, "electrons_in_HSE06": {"gap of 3C-SiC, eV": 2.22, "start": {"iao_charges": {"F271": -0.51, "H272": 0.47, "Si159": 1.02}, "hirshfeld_spins": {"Si159": 0.51}, "localised orbitals over the valence edge of 3C-SiC": [{"eV": 1.1, "spin": "up", "filling": 1.0, "largest_shares": {"Si159": 0.44, "C146": 0.1, "C144": 0.08, "O225": 0.08}}, {"eV": 3.51, "spin": "down", "filling": 0.0, "largest_shares": {"Si159": 0.26, "C146": 0.05, "O225": 0.04, "C144": 0.04}}]}, "top": {"iao_charges": {"F271": -0.51, "H272": 0.44, "Si159": 1.06}, "hirshfeld_spins": {"Si159": 0.42, "C146": 0.08, "Si160": 0.07}, "localised orbitals over the valence edge of 3C-SiC": [{"eV": 1.43, "spin": "up", "filling": 1.0, "largest_shares": {"Si159": 0.38, "C146": 0.1, "C144": 0.07, "F271": 0.06}}, {"eV": 3.56, "spin": "down", "filling": 0.0, "largest_shares": {"Si159": 0.19, "C146": 0.04, "Si160": 0.04, "C144": 0.03}}]}, "end": {"iao_charges": {"F271": -0.51, "H272": 0.41, "Si159": 1.49}, "hirshfeld_spins": {"Si168": 0.04, "Si159": 0.03, "Si131": 0.03, "Si142": 0.02}}}, "ends_in_HSE06": {"start": [{"atom": "F271", "bonds_angstrom": {"H272": 0.935}}, {"atom": "H272", "bonds_angstrom": {"F271": 0.935}}, {"atom": "Si159", "bonds_angstrom": {"O226": 1.625, "C144": 1.861, "C146": 1.861}, "bond_angles_degrees": [103.4, 107.5, 114.3]}], "end": [{"atom": "F271", "bonds_angstrom": {"Si159": 1.56}}, {"atom": "H272", "bonds_angstrom": {"O226": 1.005}}, {"atom": "Si159", "bonds_angstrom": {"F271": 1.56, "O226": 1.695, "C146": 1.798, "C144": 1.801}, "bond_angles_degrees": [94.8, 107.8, 110.0, 110.7, 110.7, 119.8]}]}, "near_atoms_in_HSE06_angstrom": {"start": {"H272": [-2.01, 0.21, 1.1], "O226": [-0.17, -0.36, -0.86], "F271": [-2.09, 0.58, 1.95], "Si159": [0.98, 0.4, -1.72], "O206": [0.32, -1.74, 1.69], "Si168": [-1.5, -1.09, -1.46], "O237": [-2.34, -1.08, -0.02], "O224": [-0.12, 2.65, -0.2], "Si196": [1.3, -0.82, 2.57], "C144": [0.02, 1.65, -2.72], "O247": [-2.34, 1.92, -0.86], "O266": [2.21, 0.11, 1.63], "Si169": [-1.02, 2.65, -1.53], "C146": [1.85, -0.89, -2.74], "O264": [1.7, -2.85, -0.82], "O243": [0.5, 0.18, 3.55], "Si181": [-0.42, -3.18, 1.63], "O225": [3.15, 1.72, -0.02], "Si179": [2.77, 1.62, 1.54], "Si192": [-3.07, -2.22, 0.91], "Si142": [-1.22, 0.77, -3.79], "Si131": [0.5, -1.76, -3.71], "Si160": [3.69, 2.2, -1.47], "O260": [-1.12, 2.4, 3.67], "Si191": [-0.41, 1.17, 4.44], "Si132": [1.35, 2.55, -3.67], "Si133": [3.09, 0.0, -3.78]}, "top, those over 0.1 Å from the start": {"H272": [0.0, 0.0, 0.0], "O226": [-0.2, -0.56, -0.99], "F271": [0.76, 0.81, 0.3], "O206": [0.45, -1.7, 1.64], "Si168": [-1.61, -1.19, -1.54], "O224": [-0.32, 3.02, -0.18], "Si196": [1.39, -0.81, 2.62], "O266": [2.53, 0.1, 1.95], "O225": [3.22, 1.64, 0.02]}, "end, those over 0.1 Å from the start": {"H272": [0.0, -0.81, 0.12], "O226": [-0.24, -0.48, -0.8], "F271": [1.71, 0.9, -0.65], "Si159": [0.87, 0.3, -1.82], "O206": [0.37, -1.62, 1.55], "Si168": [-1.65, -1.2, -1.53], "O237": [-2.41, -1.12, -0.08], "O266": [2.35, 0.16, 1.77], "O243": [0.41, 0.19, 3.49], "O225": [3.59, 1.79, 0.21], "Si179": [2.89, 1.68, 1.64], "Si160": [3.8, 2.22, -1.36]}}, "other_routes_in_r²SCAN": ["Its top lies 0.18 eV over the given one's."], "run_times": ["r²SCAN relaxation in our DFT code (270 atoms): 36 s on 16 vCPUs (AMD EPYC).", "r²SCAN single point with a search for lower states in our DFT code, 6 runs (269 to 271 atoms): 91 to 575 s each on 16 vCPUs (AMD EPYC, Intel Xeon).", "sketches of the reaction's routes from a model of springs: 4 s on 2 vCPUs (Intel Xeon).", "searches for saddles and their ends with a learned potential, and not DFT (271 atoms): 54 s on one shared H100.", "r²SCAN single point in our DFT code, 3 runs (271 atoms): 58 to 65 s each on 16 vCPUs (AMD EPYC).", "r²SCAN relaxation of a reaction's end in our DFT code, 8 runs (269 to 271 atoms): 71 to 477 s each on 16 vCPUs (AMD EPYC, AMD EPYC 9755, Intel Xeon).", "search of the reaction's routes with the learned potential PET-MAD (271 atoms): 876 s on 16 vCPUs (AMD EPYC).", "r²SCAN elastic band in our DFT code, 2 runs (271 atoms): 1,528 to 6,192 s each on 16 vCPUs (AMD EPYC, Intel Xeon).", "HSE06 relaxation in our DFT code (270 atoms): 219 s on 16 vCPUs (AMD EPYC).", "HSE06 single point with a search for lower states in our DFT code (270 atoms): 30 s on one H200.", "HSE06 relaxation of a reaction's end in our DFT code, 3 runs (269 to 271 atoms): 514 to 839 s each on 16 vCPUs (AMD EPYC, Intel Xeon).", "HSE06 elastic band in our DFT code (271 atoms): 182 s on one H100.", "HSE06 single point with a search for lower states in our DFT code, 5 runs (269 to 271 atoms): 29 to 35 s each on one H100.", "HSE06 relaxation of a reaction's end in our DFT code (270 atoms): 15 s on one H100.", "HISS single point with a search for lower states in our DFT code, 5 runs (269 to 271 atoms): 43 to 47 s each on one H100.", "HISS single point with a search for lower states in our DFT code (270 atoms): 49 s on one H200.", "RPBE single point with a search for lower states in our DFT code, 6 runs (269 to 271 atoms): 80 to 228 s each on 16 vCPUs (AMD EPYC, Intel Xeon).", "r²SCAN+rVV10 single point with a search for lower states in our DFT code, 6 runs (269 to 271 atoms): 84 to 279 s each on 16 vCPUs (AMD EPYC, Intel Xeon Platinum 8488C).", "LC-ωPBE single point with a search for lower states in our DFT code, 6 runs (269 to 271 atoms): 63 to 86 s each on one H100.", "r²SCAN displacements of hydrogen in our DFT code, 3 runs (271 atoms): 240 to 361 s each on 16 vCPUs (AMD EPYC, Intel Xeon 6975P-C)."]}